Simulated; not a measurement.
{"formula": "Ag5IO6", "space_group": "R-3c", "property": "relaxed structure and ground state", "method": {"name": "revPBE+D3", "program": "dft", "in_general": "The crystal is relaxed with density functional theory in a plane-wave PAW code, using revPBE+D3, with spin. That is revPBE, a GGA functional, with the D3(BJ) correction for dispersion forces. DFT starts from a learned potential's guess (PET-MAD or PET-OMat) where that lies near the starting structure, and from the starting structure too where the guess goes far. A few collinear magnetic orders are tried wherever a moment survives, and the relaxation keeps the starting symmetry unless such an order lowers it. All this is at 0 K, for perfectly ordered crystals, without zero-point energy, spin–orbit coupling or a Hubbard U."}, "structure": {"cell": {"a": 5.886, "c": 32.89}, "sites": [["Ag", "12c", 0, 0, 0.1474], ["Ag", "18e", 0.2984, 0, 0.25], ["I", "6b", 0, 0, 0], ["O", "36f", 0.0585, 0.2949, 0.4666]], "relaxed_in": "revPBE+D3", "starting_structure": "a measured one from the Crystallography Open Database", "before_relaxation": {"space_group": "R-3c", "cell": {"a": 5.937, "c": 32.147}, "sites": [["Ag", "12c", 0, 0, 0.1555], ["Ag", "18e", 0.3046, 0, 0.25], ["I", "6b", 0, 0, 0], ["O", "36f", 0.033, 0.2779, 0.4659]]}}, "values": {"volume_Å3_per_atom": 13.71, "density_g_per_cm3": 7.7, "formation_energy_eV_per_atom": -0.095, "band_gap_eV": 0.1, "least_direct_gap_eV": 0.14, "magnetic_order": "none"}, "measured": ["Measured at an unlisted temperature: a = 5.937 Å and c = 32.147 Å (Kovalevskiy and Jansen, Zeitschrift für anorganische und allgemeine Chemie, 2006; COD 1509923). The relaxed volume is 0.6% larger. In the measured cell, the relaxed fractional coordinates put every atom within 0.26 Å of its measured place."], "notes_on_the_results": {"notes": ["Relaxed Ag₅IO₆: space group R-3c, 24 atoms in the primitive cell, 13.71 Å³ per atom, 7.70 g/cm³", "Neighbours: Ag1 has 6 O (3 at 2.47 and 3 at 2.62 Å) and 3 Ag at 2.96 Å. Ag2 has 6 O (2 at 2.19, 2 at 2.79 and 2 at 2.81 Å, the nearest two 160° apart) and 4 Ag (2 at 2.96 and 2 at 3.04 Å). I has 6 O at 1.93 Å [IO₆ octahedron]. O has 1 I at 1.93 Å and 5 Ag (1 at 2.19 and 4 at 2.47 to 2.81 Å).", "DFT ends in this structure both from the starting structure and from a learned potential's guess.", "Formation energy: −0.095 eV per atom, from fcc Ag (space group Fm-3m), solid I₂ (space group Cmce) and O₂ molecules.", "Magnetism: no moments. No lower state came from starting with parallel or opposed spins.", "Band gap (revPBE+D3): 0.10 eV, indirect, from a point near k = (0, 0.39, 0.24) to Γ. The least direct gap is 0.14 eV, at Γ. Here k is in the reciprocal axes of the conventional cell."]}, "run_times": {"this_calculation": ["revPBE+D3 single point, 8 runs (24 atoms): from 7 s (49 k-points, light settings) to 54 s (32 k-points, spin-polarised) on 4 vCPUs, summing to 3.8 min.", "revPBE+D3 relaxation (24 atoms, 196 k-points, 5 steps): 9 s on 16 vCPUs (AMD EPYC).", "revPBE+D3 relaxation (24 atoms, 49 k-points, 6 steps): 17 s on 4 vCPUs (AMD EPYC).", "revPBE+D3 single point with band energies (24 atoms, 81 k-points, bands at 49 k-points): 6 s on 16 vCPUs (AMD EPYC).", "revPBE+D3 single point with band energies, 2 runs (24 atoms, 81 k-points): 15 s (bands at 29 k-points) and 46 s (bands at 19 k-points) on 4 vCPUs.", "s-dftd3, D3 dispersion energies at several volumes (24 atoms): 1 s on 4 vCPUs (AMD EPYC).", "Together these used 25 vCPU-minutes."]}}